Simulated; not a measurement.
{"formula": "Sc9In2Ga", "space_group": "P4/mmm", "property": "plasma frequency and Fermi velocity", "method": {"name": "r²SCAN", "program": "The DFT code and BoltzTraP2 26.3.1", "known_error": "In our tests on 28 metals, its plasma frequencies missed the measured ones by 13% in the median and were mostly too high, most of all in the magnets Fe and FeSn, at 1.7 and 2.6 times the measured."}, "notes": ["BoltzTraP2 interpolated the bands from 1280 irreducible k-points. The sums over the Fermi surface are at 300 K, without spin–orbit coupling. The plasma frequency is Drude's, unscreened. All electrons are taken to have one mean free path λ, which isn't calculated. Correlations that make electrons heavier are left out.", "These are the figures of the magnetic order that is given, and can change much with that order.", "The remaining notes are on the crystal's structure and ground state.", "r²SCAN can give a metal moments that are too large, or that the real one lacks, and can choose the wrong order."], "structure": {"cell": {"a": 4.482, "c": 13.439}, "sites": [["Sc", "1a", 0, 0, 0], ["Sc", "2e", 0, 0.5, 0.5], ["Sc", "2g", 0, 0, 0.3304], ["Sc", "4i", 0, 0.5, 0.1602], ["In", "2h", 0.5, 0.5, 0.3308], ["Ga", "1c", 0.5, 0.5, 0]], "relaxed_in": "r²SCAN", "starting_structure": "a calculated one from the Alexandria database"}, "values": {"plasma_frequency_eV": 2.52, "rms_fermi_velocity_1e5_m_per_s": 3.01, "resistivity_times_mean_free_path_1e-16_ohm_m2": 25.5, "lowest_plasma_frequency_eV": 2.31, "highest_plasma_frequency_eV": 2.62, "resistivity_times_mean_free_path_along_best_axis_1e-16_ohm_m2": 23.7, "resistivity_times_mean_free_path_along_worst_axis_1e-16_ohm_m2": 30.1, "spin_polarisation_of_current_percent": 35}, "ground_state": {"method": "r²SCAN", "program": "dft", "energy_above_hull_meV_per_atom": 32, "magnetic_order": "ferromagnetic"}, "notes_on_the_results": {"notes": ["The plasma frequency is 2.62 eV in the ab plane and 2.31 along c, with a root mean square of 2.52.", "The resistivity times λ is 23.7 × 10⁻¹⁶ Ω m² in the ab plane and 30.1 along c, with a harmonic mean of 25.5.", "The mean plasma frequency is 2.07 eV for the majority spin and 1.43 eV for the minority spin, which add in squares. In these sums the two spins have 0.51 and 0.09 states per eV and atom, with root-mean-square velocities of 2.68 and 4.50 × 10⁵ m/s. With one relaxation time, the current's spin polarisation is 35%, in favour of the majority spin."]}, "run_times": {"this_property": ["r²SCAN single point with band energies, 10 runs (12 atoms, 384 k-points, spin-polarised): from 18 s (bands at 44 k-points) to 60 s (bands at 528 k-points) on 16 vCPUs, summing to 7.3 min.", "BoltzTraP2, band interpolation and Boltzmann transport, 5 runs (12 atoms, 22 bands): from 3 s (44 irreducible k-points) to 19 s (1,280 irreducible k-points) on 4 vCPUs (AMD EPYC), summing to 36 s.", "Together these used 2.0 vCPU-hours."]}}